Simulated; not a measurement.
{"step": "HCOOH* → HCO* + OH*", "face": "Ru(10-15)", "about": "Part of a network of reactions for the thermal atomic layer deposition of Ru on itself. The slab was cut from the crystal at rev-vdW-DF2's lattice (a = 2.711, c = 4.276 Å), and is 7.2 Å thick, with its lowest 50% of atoms held. It has narrow (0001) terraces, between steps of both close-packed sorts. In rev-vdW-DF2's tests of this slab with Cl, CO and an adatom, a finer k-mesh than the energies' moved an energy of adsorption by up to 0.01 eV (0.6%), a wider cell (where the site was the same) by 0.01 eV (0.6%), and more held layers by 0.13 eV (7.0%), where the percentages are of those energies' mean size.", "method": "Plane-wave PAW DFT in our DFT code. rev-vdW-DF2 made the structures and vibrations, from starts that learned potentials proposed, and r²SCAN+rVV10, optB88-vdW and RPBE are single points on those structures. optB88-vdW is close kin to rev-vdW-DF2, so their agreement shows little, and RPBE has no dispersion, so it binds large fragments too weakly. A star marks what is adsorbed. Each fragment is alone in its cell on a clean face, where a film that grows is crowded and rough. Energies are electronic, with no zero-point energy unless they say so. The slab is Ru80, with its lowest 40 atoms held, in a cell of 1.35 nm² by 22.5 Å, with a dipole correction. Its k-mesh is 2×2 shifted for structures and 3×3 for energies, which are extrapolated from a Gaussian smearing of 0.2 eV. Each energy had a search for lower electronic states. rev-vdW-DF2's also tested for a magnet, and the other methods have spin only where it found one. Wavenumbers are with the slab held still, so by the reduced mass the stretch of a bond to one of its atoms is too low, by up to about half where that atom is much the lighter. Reactants and products are each at their lowest found, and apart, from runs that aren't among those timed here. Free molecules and solids were relaxed in rev-vdW-DF2 too, in cells and meshes of their own, and each method has one cutoff for them and the slab. Atoms count as bonded within 1.22 times the sum of their covalent radii plus 0.1 Å, and hollows of different stacking aren't told apart.", "search": "The learned potential PET-MAD began 18 scans and 40 guesses with the bonds half made, and refined the lowest, which it also tried at 24 other places. Another learned potential climbed from 32 copies of the lowest tops. DFT tried 4 of the lowest paths, and a lower one may exist. Moves between sites and conformers are taken to be faster than the step. One calculator jumped between all these structures, which is the likely cause of any warning on its trajectory's energy.", "known_errors": ["Against 15 barriers of small molecules on Ru, Rh, Ir and NiAl, derived from measurements (three are those of functionals that match molecular beams, one of them RPBE), the mean absolute error was 0.41 eV (46% of the mean size) in rev-vdW-DF2, 0.50 (55%) in r²SCAN+rVV10, 0.35 (39%) in optB88-vdW and 0.16 (18%) in RPBE. On average rev-vdW-DF2 put the 7 from the gas 0.56 eV (77%) too low, the 5 splittings on the surface 0.29 eV (31%) too low and the 3 recombinations 0.28 eV (22%) too high. In rev-vdW-DF2, 29 differences between them of over 0.2 eV (0.87 on average) were 58% off, and 86% had the right sign. So rev-vdW-DF2 missed our pass mark (0.2 eV and 25%, with differences under 50% off and 85% right in sign). RPBE met it. Trends between faces are barely tested. No measured case had a halogen, a precursor or a large ligand, or was on Mo or a silicide.", "A random 162 steps were searched again on PET-MAD alone, about three times as hard and from another seed. In rev-vdW-DF2 its top was over 0.1 eV lower (about 14% of a typical barrier) in 24, and that much higher in 11. Only 10 of the lower ones were converged saddles that lead to the products, and those were at most 0.5 eV lower.", "As a test of the program alone, VASP made r²SCAN+rVV10 single points on the same structures for 1099 steps of smaller fragments without spin. Its barriers differed from our DFT code's by a mean 0.004 eV (0.6% of their mean size), and by at most 0.03."], "outcome": "The top is a saddle that was converged on DFT's forces, with a negative curvature along its mode. DFT relaxations from its two sides gave the structures before and after it. Those could stop at 0.05 eV/Å, so either may be a shelf and no true minimum.", "top_above_the_reactants_eV": {"rev-vdW-DF2": 0.44, "r²SCAN+rVV10": 0.48, "optB88-vdW": 0.39, "RPBE": 0.43, "range": "0.09 eV, 21% of their mean size (0.09 eV without RPBE)"}, "top_above_the_free_molecule_eV": {"rev-vdW-DF2": -0.87, "r²SCAN+rVV10": -1.12, "optB88-vdW": -0.9, "RPBE": -0.1, "range": "1.02 eV, 136% of their mean size (0.25 eV without RPBE)", "signs": "agree"}, "reaction_energy_eV": {"rev-vdW-DF2": -1.05, "r²SCAN+rVV10": -1.16, "optB88-vdW": -0.97, "RPBE": -0.74, "range": "0.42 eV, 43% of their mean size (0.19 eV without RPBE)", "signs": "agree"}, "rates": {"about": "By transition-state theory, at kT/h over the highest in free energy of the top and the two sides, with no tunnelling, diffusion or count of equivalent paths. Where two fragments meet, a constant is per site, and is to be multiplied by both coverages. The adsorbate's atoms vibrate harmonically on a rigid slab, with imaginary modes and those under 50 cm⁻¹ raised to that, which understates the entropy of what is loosely bound.", "°C": [200, 300, 400], "forward": {"rev-vdW-DF2_zero_point_change_to_the_top_eV": -0.07, "rev-vdW-DF2_prefactor_over_the_top_at_300_°C_per_s": "1.0e+13", "log10_rate_constant_per_s": {"rev-vdW-DF2": [9.0, 9.8, 10.3], "r²SCAN+rVV10": [8.6, 9.4, 10.0], "optB88-vdW": [9.5, 10.2, 10.7], "RPBE": [9.1, 9.9, 10.4], "range": [0.9, 0.8, 0.7], "range_without_RPBE": [0.9, 0.8, 0.7]}}, "backward": {"rev-vdW-DF2_zero_point_change_to_the_top_eV": 0.06, "rev-vdW-DF2_prefactor_over_the_top_at_300_°C_per_s": "1.8e+13", "log10_rate_constant_per_s": {"rev-vdW-DF2": [-3.2, -0.3, 1.7], "r²SCAN+rVV10": [-4.8, -1.7, 0.6], "optB88-vdW": [-1.9, 0.8, 2.6], "RPBE": [0.2, 2.5, 4.1], "range": [5.0, 4.2, 3.5], "range_without_RPBE": [2.9, 2.5, 2.0]}}, "from_the_gas": {"about": "Of an ideal gas that is trapped at every collision, and then either leaves or takes this step, on 15 sites a nm².", "collisions_per_site_and_s_at_10_Pa": [12000.0, 11000.0, 10000.0], "log10_chance_per_collision": {"rev-vdW-DF2": [0.0, 0.0, 0.0], "r²SCAN+rVV10": [0.0, 0.0, 0.0], "optB88-vdW": [0.0, 0.0, 0.0], "RPBE": [-2.9, -3.0, -3.1], "range": [2.9, 3.0, 3.1], "range_without_RPBE": [0.0, 0.0, 0.0]}}}, "in_rev-vdW-DF2": {"apart": {"HCOOH*": "O to 1 Ru (×2); C to 1 Ru", "HCO*": "C to 3 Ru; H to 1 Ru; O to 2 Ru", "OH*": "O to 2 Ru"}, "along_the_path": {"before": {"eV_against_the_top_on_the_structures_mesh": -0.43, "parting_C2–O4_Å": 1.44, "bonded": "O to 1 Ru (×2); C to 1 Ru"}, "top": {"eV_against_the_top_on_the_structures_mesh": 0.0, "parting_C2–O4_Å": 1.95, "bonded": "O to 1 Ru (×2); C to 1 Ru"}, "after": {"eV_against_the_top_on_the_structures_mesh": -1.19, "parting_C2–O4_Å": 3.0, "bonded": "O to 2 Ru (×2); C to 2 Ru"}}, "at_the_top": {"bonds_to_the_slab_Å": {"O1–Ru(s)": [2.1], "C2–Ru(s)": [2.05], "O4–Ru(s)": [2.09]}, "own_bonds_Å": {"O1–C2": 1.26, "C2–H3": 1.1, "O4–H5": 0.98}, "bader_charge_e": -0.64, "bader_charges_e": {"O1": -1.08, "C2": 0.76, "H3": 0.1, "O4": -0.97, "H5": 0.54}, "work_function_eV": {"clean": 4.87, "with_it": 4.88}, "d_band_centre_of_the_bonded_atoms_when_clean_eV": -1.32, "largest_move_of_a_slab_atom_Å": 0.07, "wavenumbers_cm-1": "254i 77 84 152 350 364 436 530 548 708 871 1189 1366 2965 3612", "structure_Å": "O1 0.00 0.00 1.72; C2 -0.14 -1.22 1.43; H3 -0.88 -1.83 1.97; O4 1.30 -2.44 1.92; H5 2.13 -2.00 2.21; Ru(s) 0.78 0.70 -0.10; Ru(s) 1.01 -1.98 -0.10"}}, "notes": ["No barrier was sought between the gas and its adsorbed state."], "run_times": ["a search for a fragment's poses with the learned potential PET-MAD (85 atoms): 499 s on 16 vCPUs (AMD EPYC).", "a search for a step's saddles with the learned potential PET-MAD (85 atoms): 779 s on 16 vCPUs (AMD EPYC).", "rev-vdW-DF2 search for a saddle and its ends in our DFT code, with the learned potential PET-MAD choosing the steps, 2 runs (85 atoms): 1,461 to 1,905 s each on 16 vCPUs (AMD EPYC, Intel Xeon).", "rev-vdW-DF2 relaxation of a slab in our DFT code (80 atoms): 45 s on 16 vCPUs (AMD EPYC).", "rev-vdW-DF2 single point on a slab in our DFT code, with a search for lower electronic states, 3 runs (80 to 85 atoms): 29 to 514 s each on 16 vCPUs (AMD EPYC).", "r²SCAN+rVV10 single point on a slab in our DFT code, with a search for lower electronic states, 2 runs (80 to 85 atoms): 156 to 493 s each on 16 vCPUs (AMD EPYC).", "optB88-vdW single point on a slab in our DFT code, with a search for lower electronic states, 2 runs (80 to 85 atoms): 54 to 60 s each on 16 vCPUs (AMD EPYC).", "RPBE single point on a slab in our DFT code, with a search for lower electronic states, 2 runs (80 to 85 atoms): 37 to 170 s each on 16 vCPUs (AMD EPYC, Intel Xeon).", "searches for saddles and their ends with a learned potential, and not DFT (85 atoms): 21 s on one shared H100.", "rev-vdW-DF2 force constants of an adsorbate by finite differences in our DFT code (85 atoms): 695 s on 16 vCPUs (AMD EPYC)."]}